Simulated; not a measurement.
{"series": "Si2Cl6* → 2 SiCl3* on NbSi₂(10-12)", "what_changes": "the layer that covers the face", "about": "These values are gathered from the members' own records, and the series may have further members that aren't given here. A pair of members is compared in the methods that have both. The methods disagree on it if two put it in opposite orders, each by more than any stated margin, and it's otherwise too close to tell if one is within that margin. Signs are counted likewise. A percentage is null where the mean size is within the margin. Agreement between methods doesn't show that they're right.", "quantities": [{"quantity": "the top above the free molecule, in eV", "methods_and_checks": ["Plane-wave PAW DFT. rev-vdW-DF2 made the structures and vibrations, from starts that learned potentials proposed, and r²SCAN+rVV10, optB88-vdW and RPBE are single points on those structures. optB88-vdW is close kin to rev-vdW-DF2, so their agreement shows little. RPBE has no dispersion, so it binds large fragments too weakly, to the slab and to each other. A star marks what is adsorbed. Energies are electronic, with no zero-point energy unless they say so. PET-MAD ran with D3 dispersion. A covered cell keeps its whole layer, and no barrier to getting through that is counted. Against 15 barriers of small molecules on Ru, Rh, Ir and NiAl, derived from measurements (three are those of functionals that match molecular beams, one of them RPBE), the mean absolute error was 0.41 eV (46% of the mean size) in rev-vdW-DF2, 0.50 (55%) in r²SCAN+rVV10, 0.35 (39%) in optB88-vdW and 0.16 (18%) in RPBE. On average rev-vdW-DF2 put the 7 from the gas 0.56 eV (77%) too low, the 5 splittings on the surface 0.29 eV (31%) too low and the 3 recombinations 0.28 eV (22%) too high. In rev-vdW-DF2, 29 differences between them of over 0.2 eV (0.87 on average) were 58% off, and 86% had the right sign. So rev-vdW-DF2 missed our pass mark (0.2 eV and 25%, with differences under 50% off and 85% right in sign). RPBE met it. Trends between faces are barely tested. No measured case had a halogen, a precursor or a large ligand, or was on Mo or a silicide. That check is of clean faces. Among spectators only two values were checked, water's binding among O on Ru and CO's barrier to burning among O on Rh (with 0.44 of a layer, against the measured 0.5), and the mean absolute error was 0.18 eV (20% of the mean size) in rev-vdW-DF2, 0.33 (37%) in r²SCAN+rVV10, 0.18 (21%) in optB88-vdW and 0.27 (30%) in RPBE. These are too few for a pass."], "members": [{"member": "N(CH3)2*, 5 in the cell, or 3.3 a nm²", "note": "On the lowest proposed path DFT couldn't converge this step's saddle, so the barrier is only an estimate, which may be too high or too low. Its own record lists doubts. ", "rev-vdW-DF2": 1.3, "r²SCAN+rVV10": 1.29, "optB88-vdW": 1.14, "RPBE": 4.35}, {"member": "CH3O*, 6 in the cell, or 3.9 a nm²", "note": "On the lowest proposed path DFT couldn't converge this step's saddle, so the barrier is only an estimate, which may be too high or too low. Its own record lists doubts. ", "rev-vdW-DF2": 0.04, "r²SCAN+rVV10": 0.23, "optB88-vdW": -0.16, "RPBE": 2.63}, {"member": "Si*, 6 in the cell, or 3.9 a nm²", "note": "The reactants are still whole on both sides of this saddle, so it only changes how they're bound. Its own record lists doubts.", "rev-vdW-DF2": -0.23, "r²SCAN+rVV10": -0.13, "optB88-vdW": -0.34, "RPBE": 1.13}, {"member": "I*, 8 in the cell, or 5.2 a nm²", "note": "On the lowest proposed path DFT couldn't converge this step's saddle, so the barrier is only an estimate, which may be too high or too low. Its own record lists doubts.", "rev-vdW-DF2": 1.13, "r²SCAN+rVV10": 1.13, "optB88-vdW": 0.98, "RPBE": 2.75}, {"member": "CH3*, 10 in the cell, or 6.5 a nm²", "note": "Its own record lists doubts. ", "rev-vdW-DF2": 1.27, "r²SCAN+rVV10": 1.65, "optB88-vdW": 1.03}, {"member": "Cl*, 12 in the cell, or 7.8 a nm²", "note": "On the lowest proposed path DFT couldn't converge this step's saddle, so the barrier is only an estimate, which may be too high or too low. Its own record lists doubts. ", "r²SCAN+rVV10": 4.62, "optB88-vdW": 3.5, "RPBE": 6.05}, {"member": "F*, 21 in the cell, or 13.7 a nm²", "note": "On the lowest proposed path DFT found no saddle, and its products relaxed straight back to the reactants. The path may rise further, so the barrier is a lower bound for it. Its own record lists doubts. ", "rev-vdW-DF2": 2.8, "r²SCAN+rVV10": 2.93, "optB88-vdW": 2.51, "RPBE": 3.86}, {"member": "Si*, 21 in the cell, or 13.7 a nm²", "note": "Its own record lists doubts. ", "rev-vdW-DF2": 0.03, "r²SCAN+rVV10": 0.21, "optB88-vdW": -0.21, "RPBE": 1.34}]}]}